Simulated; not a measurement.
{"formula": "La4FeSb2S10", "space_group": "Pbcm", "property": "the gap and the moments in a hybrid functional", "method": {"name": "a hybrid functional, starting from the crystal as relaxed in r²SCAN", "program": "dft", "settings": {"hybrid": "PBE0"}, "run_in": "PBE0", "as_run": ["The DFT code calculated the crystal as relaxed in r²SCAN, with no atom moved and in its magnetic order, in PBE0, which has 25% exact exchange at every range, with the rest of exchange and correlation from PBE."], "in_general": "Bands and any moments are made self-consistent in the hybrid from the ground state's magnetic order, with atoms held and without spin–orbit coupling. The less a crystal screens, the more exact exchange it needs. In our tests against 125 nonmagnetic solids' measured gaps, HSE06 was mostly nearer where PBE0 gave under 5 eV, which averaged 0.5 too wide. PBE0 was nearer above. Beyond 6.5 eV both fell short. The DFT code gives the levels and the moments, and our own scripts find the band edges among them."}, "notes": ["The DFT code calculated the crystal as relaxed in r²SCAN, with no atom moved and in its magnetic order, in PBE0, which has 25% exact exchange at every range, with the rest of exchange and correlation from PBE."], "values": {"band_gap_by_PBE0_in_eV": 2.73}, "structure": {"cell": {"a": 15.109, "b": 7.679, "c": 13.352}, "sites": [["La", "4c", 0.1245, 0.25, 0], ["La", "4c", 0.6256, 0.25, 0], ["La", "4d", 0.1907, 0.618, 0.25], ["La", "4d", 0.4376, 0.3773, 0.25], ["Fe", "4c", 0.3767, 0.25, 0], ["Sb", "4d", 0.0366, 0.9566, 0.25], ["Sb", "4d", 0.2841, 0.0455, 0.25], ["S", "4d", 0.1265, 0.2354, 0.25], ["S", "4d", 0.3739, 0.7598, 0.25], ["S", "8e", 0.0441, 0.5744, 0.1049], ["S", "8e", 0.2088, 0.588, 0.605], ["S", "8e", 0.2914, 0.0768, 0.6012], ["S", "8e", 0.4639, 0.0884, 0.1045]], "relaxed_in": "r²SCAN", "starting_structure": "a measured one from the Crystallography Open Database"}, "notes_on_the_results": {"notes": ["Band gap (PBE0): 2.73 eV, direct. That is in the zone of the magnetic cell, which is twice as large as the crystal's primitive cell and folds its bands. r²SCAN's own gap is 0.39 eV, and direct.", "Moments in PBE0: Fe 3.33 (3.19 before) μB, with a net moment of 0.00 μB per formula unit."]}, "run_times": {"this_calculation": ["PBE0 single point (136 atoms, 4 k-points, spin-polarised): 24 min on 32 vCPUs (Intel Xeon)."]}}